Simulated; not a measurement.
{"formula": "Sc3AlGe2", "space_group": "Immm", "property": "plasma frequency and Fermi velocity", "method": {"name": "r²SCAN", "program": "The DFT code and BoltzTraP2 26.3.1", "known_error": "In our tests on 28 metals, its plasma frequencies missed the measured ones by 13% in the median and were mostly too high, most of all in the magnets Fe and FeSn, at 1.7 and 2.6 times the measured."}, "notes": ["BoltzTraP2 interpolated the bands from 941 irreducible k-points. The sums over the Fermi surface are at 300 K, without spin–orbit coupling. The plasma frequency is Drude's, unscreened. All electrons are taken to have one mean free path λ, which isn't calculated. Correlations that make electrons heavier are left out."], "structure": {"cell": {"a": 3.919, "b": 4.084, "c": 14.422}, "sites": [["Sc", "2a", 0, 0, 0], ["Sc", "4j", 0.5, 0, 0.1735], ["Al", "2c", 0.5, 0.5, 0], ["Ge", "4j", 0.5, 0, 0.3651]], "relaxed_in": "r²SCAN", "starting_structure": "a calculated one from the Alexandria database"}, "values": {"plasma_frequency_eV": 3.19, "rms_fermi_velocity_1e5_m_per_s": 3.61, "resistivity_times_mean_free_path_1e-16_ohm_m2": 18.2, "lowest_plasma_frequency_eV": 2.12, "highest_plasma_frequency_eV": 4.25, "resistivity_times_mean_free_path_along_best_axis_1e-16_ohm_m2": 10.2, "resistivity_times_mean_free_path_along_worst_axis_1e-16_ohm_m2": 37.4}, "ground_state": {"method": "r²SCAN", "program": "dft", "energy_above_hull_meV_per_atom": 38, "magnetic_order": "none"}, "notes_on_the_results": {"notes": ["The plasma frequency is 4.25 eV along a, 2.84 along b and 2.12 along c, with a root mean square of 3.19. On their own k-mesh, these sums have 0.58 states per eV and atom at the Fermi level.", "The resistivity times λ is 10.2 × 10⁻¹⁶ Ω m² along a, 24.6 along b and 37.4 along c, with a harmonic mean of 18.2."]}, "run_times": {"this_property": ["r²SCAN single point with band energies (6 atoms, 392 k-points, bands at 130 k-points): 13 s on 4 vCPUs (AMD EPYC).", "r²SCAN single point with band energies, 4 runs (6 atoms, 392 k-points): from 9 s (bands at 320 k-points) to 13 s (bands at 941 k-points) on 16 vCPUs (AMD EPYC), summing to 43 s.", "BoltzTraP2, band interpolation and Boltzmann transport, 3 runs (6 atoms, 4 bands): from 3 s (130 irreducible k-points) to 6 s (941 irreducible k-points) on 4 vCPUs (AMD EPYC), summing to 12 s.", "Together these used 13 vCPU-minutes."]}}